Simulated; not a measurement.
{"formula": "BaCrF7", "space_group": "P2_1/c", "property": "relaxed structure and formation energy", "method": {"name": "r²SCAN+U (U = 1 eV on Cr)", "program": "dft", "known_error": "On oxides and halides with a U in our tests, it missed measured formation enthalpies by 0.03 eV per atom and volumes by 1% on average. Its competing phases and elements may have used any of our builds. Put on one zero, their energies agreed within 0.13 meV per atom in nine of ten, but about one magnetic run in fifty ended in another state."}, "notes": ["The hull is built from a list of measured and predicted phases of these elements, in the same method. Most of those were relaxed by a learned potential and then loosely by DFT, which in a few left the potential's cell as it was.", "The energies of the metals with a U, and of O₂, F₂ and Cl₂, each have a shift that is fitted to measured formation enthalpies.", "In our tests on fluorides of Cr and Co, the method favoured the metal's higher valence by about 0.2 eV per metal atom, which bears on the energy above the hull.", "The states at the Fermi level are averaged over about 0.1 eV.", "A label such as F1 counts that element's sites, in the structure's order.", "The formation energy is relative to bcc Ba, Cr's fitted energy and F₂'s fitted energy.", "Our list of phases has no other structure of this formula, so none was compared.", "The relaxed crystal is itself among the listed phases, one from the Materials Project.", "r²SCAN+U can choose the wrong magnetic order, or give one to a crystal that really has none."], "caution": "Some of these results are doubtful; see the notes after them.", "values": {"formation_energy_eV_per_atom": -2.959, "energy_above_hull_meV_per_atom": 16, "band_gap_eV": 0.0, "states_at_fermi_level_per_eV_per_atom": 0.47, "unenhanced_sommerfeld_coefficient_mJ_per_K2_per_mol_of_atoms": 1.11, "density_g_per_cm3": 4.19, "volume_Å3_per_atom": 14.19, "magnetic_order": "ferromagnetic", "kind_of_order_is_decided_in_this_method": false, "net_moment_μB_per_formula_unit": 2.0, "dimensions_of_bonding": 3, "is_polar": false, "nearest_neighbours_Å": {"Cr–F": 1.76, "F–F": 1.96, "Ba–F": 2.61}, "neighbours": {"Ba": "12 F at 2.61 to 3.00 Å [distorted BaF₁₂ anticuboctahedron]", "Cr": "6 F at 1.76 to 1.84 Å [CrF₆ octahedron, angles 85 to 94°]", "F1, F4, F5 and F7": "1 Cr at 1.78 to 1.84 Å and 2 Ba at 2.77 to 3.00 Å", "F2": "1 F at 1.96 Å and 2 Ba at 2.61 and 2.63 Å", "F3 and F6": "1 Cr at 1.76 to 1.77 Å and 1 Ba at 2.81 to 2.89 Å"}, "shortest_distances_of_other_pairs_Å": {"Ba–Cr": 3.6}, "lowest_mixture_of_other_formulas": [{"formula": "BaCrF6", "space_group": "C2/m", "share_of_atoms": 0.889, "formation_energy_eV_per_atom": -3.347, "structure_is_from": "the Materials Project"}, {"formula": "F2", "share_of_atoms": 0.111}], "energy_above_that_mixture_meV_per_atom": 16}, "structure": {"cell": {"a": 5.332, "b": 9.785, "c": 9.811, "beta": 93.68}, "sites": [["Ba", "4e", 0.2463, 0.2091, 0.0022], ["Cr", "4e", 0.317, 0.6052, 0.1922], ["F", "4e", 0.044, 0.6877, 0.2488], ["F", "4e", 0.0979, 0.5329, 0.5816], ["F", "4e", 0.1558, 0.0458, 0.6392], ["F", "4e", 0.2459, 0.6893, 0.0277], ["F", "4e", 0.396, 0.5347, 0.3599], ["F", "4e", 0.4035, 0.0431, 0.3723], ["F", "4e", 0.5053, 0.7444, 0.7456]], "relaxed_in": "r²SCAN+U (U = 1 eV on Cr)", "before_relaxation": {"source": "a calculated one from the Materials Project", "space_group": "P2_1/c", "cell": {"a": 5.523, "b": 10.001, "c": 9.978, "beta": 94.48}, "sites": [["Ba", "4e", 0.243, 0.2079, 0.0071], ["Cr", "4e", 0.3134, 0.6132, 0.1883], ["F", "4e", 0.036, 0.6908, 0.2405], ["F", "4e", 0.0928, 0.5319, 0.5846], ["F", "4e", 0.1592, 0.0398, 0.6369], ["F", "4e", 0.2443, 0.693, 0.0219], ["F", "4e", 0.3936, 0.5469, 0.3595], ["F", "4e", 0.4088, 0.0503, 0.3713], ["F", "4e", 0.4929, 0.7358, 0.7405]]}}, "notes_on_the_results": {"notes": ["DFT reaches this structure both by itself and after a learned potential has taken the relaxation's first steps. No distortion of lower symmetry was looked for, except any that an order of spins or orbitals brings, so the crystal may be unstable against one.", "Through its 12 F, Ba shares a face with 1 Cr, edges with 4 Ba and 2 Cr, and corners with 2 Ba and 3 Cr. Through its 6 F, Cr shares a face with 1 Ba, edges with 2 Ba, and corners with 3 Ba.", "The magnetic order is undecided, since the lowest states are too close to rank with confidence.", "Occupations of the d shells' natural orbitals, out of 1 for each spin, with U = 1 eV on Cr: Cr, majority 0.96, 0.69, 0.38, 0.35, 0.32 and minority 0.32, 0.31, 0.23, 0.19, 0.17.", "The electrons with a U may settle in several states, and this is the lowest that a search found in this cell.", "Its Fermi level lies less than 0.1 eV above a gap of about 0.3 eV, with 2 electrons between them for every 36 atoms, and less than 0.1 eV below a gap of about 0.6 eV, with 2 holes between them for every 36 atoms.", "The crystal comes out as a metal with its U, which suits insulators: a U favours moments, and an order of charges or orbitals that would open a gap can be missed."]}, "run_times": {"relaxation_and_ground_state": ["The learned potential PET-OMat, first guess at the structure, which DFT may not use (36 atoms): 15 s on 4 vCPUs (AMD EPYC).", "r²SCAN+U single point, 12 runs (36 atoms, spin-polarised): from 28 s (12 k-points, light settings) to 91 s (16 k-points) on 4 vCPUs, summing to 11 min.", "r²SCAN+U single point, 8 runs (spin-polarised): from 22 s (36 atoms, 20 k-points) to 7.4 min (36 atoms, 200 k-points) on 16 vCPUs, summing to 23 min.", "r²SCAN+U search for the lowest filling of the orbitals, 3 runs (36 atoms, spin-polarised, light settings): from 55 s (6 k-points) to 25 min (4 k-points) on 4 vCPUs (Intel Xeon), summing to 44 min.", "r²SCAN+U relaxation, 5 runs (spin-polarised): from 59 s (36 atoms, 45 k-points, 7 steps) to 11 min (36 atoms, 84 k-points, 9 steps) on 16 vCPUs (AMD EPYC), summing to 23 min.", "r²SCAN+U single point, 22 runs (light settings): from 17 s (36 atoms, 60 k-points) to 2.2 min (36 atoms, 60 k-points, spin-polarised) on 16 vCPUs (AMD EPYC), summing to 23 min.", "r²SCAN+U single point with band energies, 2 runs (36 atoms, 200 k-points, spin-polarised): 87 s (bands at 35 k-points) and 3.4 min (bands at 174 k-points) on 16 vCPUs (AMD EPYC).", "Together these used 23 vCPU-hours."]}}